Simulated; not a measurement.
{"property": "binding of a point defect to a dislocation", "host": "BP", "host_structure": "zinc-blende", "dislocation": "30° Shockley partial", "burgers_vector": "1/6⟨112⟩, 1.85 Å long", "line": "⟨110⟩", "glide_plane": "{111}", "core": "B core", "form": "glide set, with its core atoms paired along the line", "defect": "Ni in place of B", "series": ["Substitutes for B, and its vacancy, at the 30° Shockley partial (B core) in BP, by defect", "Ni in place of B at the dislocations of BP, by dislocation"], "definition": "The defect's energy in the perfect crystal less that at its best place found at the core, each over the same cell without it, so that a positive value means attraction. The defect is defined by the atoms added and removed, and may take any shape. The main value has the Fermi level at the middle of each method's own gap, and on each side the charge that HSE06 makes stable there, among those found. The cores' own bands keep their filling.", "cell": "A periodic cell of 576 atoms, 12.8 Å long along the line, has two straight dislocations of opposite sign, joined by a ribbon of intrinsic stacking fault. Each lies 15 Å from the nearest other, and the cell was strained to cancel its mean stress, except along the line. The two cores are chemically unlike, and can carry opposite charges, which shifts each one's electrostatic potential. One dislocation takes the defect.", "method": "Plane-wave PAW DFT in our DFT code, at 0 K, with no vibrations or spin–orbit coupling. Every run has a cutoff of 330 eV (the middle of its fade, and below the program's default for many elements) and Gaussian smearing of 0.01 eV. r²SCAN relaxed the structures, at its own lattice. The values in HSE06 and a dielectric-dependent r²SCAN hybrid (11.4% exact exchange, which is 1/ε∞ in r²SCAN) are single points on those. Each supercell's energy follows our DFT code's search for lower electronic states, magnetic ones included. The reference is a perfect supercell of 576 atoms with the same length along the line. Forces are under 0.02 eV/Å, at the k-point (¼, ¼, ¼). Charged cells have Kumagai and Oba's correction, with r²SCAN's static permittivity (a mean of 8.8), and the two cells are aligned by the potential at the atoms farthest from the cores. A charge counts only where our own test finds its carriers bound to the defect, and not spread through the cell or along a core. A carrier that only a hybrid's own relaxation would trap is missed.", "search": "At the core the learned potential PET-OMat made 62 relaxations, from unlike sites and from random leaps. At each charge of the main search another learned potential relaxed 42 starts. DFT relaxed 14 structures: the lowest of those and some sites picked for their strain or bonding, and at other charges its own lowest. The perfect crystal was searched likewise, with 7 in DFT.", "known_errors": "This kind of calculation missed its small check against measurements. In Si, r²SCAN binds neutral O 44% and neutral B 90% more strongly than measured, and neutral Au 53% more weakly, though measurements average over sites. A weaker check of sites, mostly against images of nitride alloys, passed with 9 of 10: in eight cases in GaN, AlN and diamond (four from one experiment) r²SCAN puts the solute on the observed side of the core, as its size alone would, and in GaN it picks the dislocation that gathers more Al, but not the one that gathers more Mg. Binding energies in other hosts, and the charge levels, are unchecked. In 15 repeats, a cell with 1.8 times the atoms changed r²SCAN's binding by 0.025 eV (3%) on average, and by up to 0.08 eV (20%) for a charged dopant in GaAs. In 5, a longer line changed it by 0.016 eV (1%) on average. In 29 random cases, two searches from different seeds, one twice as wide and neither with exchanges of atoms, gave main values within 0.05 eV in 25. For a vacancy and an interstitial in SiC they differed by 0.6 and 0.7 eV (19 and 66%). In 6 cases the energy at some charge differed by over 0.1 eV, so the other charges and the levels are less sure. On 67 bindings in 14 semiconductors, r²SCAN in VASP differed by 0.024 eV (2%) on average, and at most by 0.18 eV (43%), for Cu in InP. That leaves out five in which VASP ended in another spin state, and those in which it gave no value. In 58 tests of r²SCAN, PBEsol and RPBE on small cells, these settings gave forces within 0.5% of those at 600 eV with the default cores.", "charge": {"at_the_core": 0, "in_the_perfect_crystal": -1}, "binding_energy_eV": {"r²SCAN": 1.59, "HSE06": 1.57, "dielectric-dependent r²SCAN hybrid": 1.55}, "agreement": "All find attraction. They span 0.04 eV, or 3% of their mean size.", "by_charge": {"+2": {"r²SCAN at the core": "4 P + 2 B at 2.11–2.48 Å, 1.0 μB, but not stable while the clean core is neutral, so the core itself may hold these carriers", "r²SCAN in the perfect crystal": "4 P at 2.11–2.12 Å, 1.0 μB, and metastable, as freeing carriers to a band gains 0.19 eV"}, "+1": {"r²SCAN at the core": "2 B + 4 P at 2.10–2.52 Å, 0.0 μB", "r²SCAN in the perfect crystal": "4 P at 2.12 Å, 2.0 μB", "binding_eV": {"r²SCAN": 1.89, "HSE06": 2.17}}, "0": {"r²SCAN at the core": "2 B + 4 P at 2.07–2.49 Å, 1.0 μB", "r²SCAN in the perfect crystal": "4 P at 2.12 Å, 3.0 μB", "binding_eV": {"r²SCAN": 1.51, "HSE06": 1.61}}, "−1": {"r²SCAN at the core": "4 P at 2.10–2.16 Å, 0.0 μB", "r²SCAN in the perfect crystal": "4 P at 2.09–2.12 Å, 2.0 μB", "binding_eV": {"r²SCAN": 1.29, "HSE06": 1.25}}, "−2": {"r²SCAN at the core": "not calculated", "r²SCAN in the perfect crystal": "4 P at 2.08–2.11 Å, 1.0 μB, and metastable, as freeing carriers to a band gains 0.16 eV"}}, "charge_levels": {"about": "Transitions between the charges that count, in eV above the perfect crystal's valence edge, so with no shallow, hydrogen-like ones. HSE06 has only the charges that r²SCAN makes stable, or nearly so, in or near its gap, at the core or in the crystal. The core's are given only within the window in which the clean core stays neutral, as judged by the clean array's bands and by opening a bond to trap two carriers.", "r²SCAN": {"crystal's_gap": 1.42, "in_the_perfect_crystal": {"+1/0": 0.05, "0/−1": 0.79}, "window": [0.15, 1.15], "at_the_core": {"+1/0": 0.43, "0/−1": 1.01}, "binding_eV_with_the_Fermi_level_at_the_window's_ends": [1.79, 1.29]}, "HSE06": {"crystal's_gap": 1.96, "in_the_perfect_crystal": {"+1/0": 0.06, "0/−1": 0.94}, "window": [0.16, 1.69], "at_the_core": {"+1/0": 0.61, "0/−1": 1.31}, "binding_eV_with_the_Fermi_level_at_the_window's_ends": [2.06, 1.25]}}, "by_place": {"about": "r²SCAN's binding at each unlike place that it relaxed, with the charge 0 there and in the perfect crystal.", "columns": ["x from the core's middle (Å)", "y", "the clean site's volume (% over the crystal's)", "nearest atoms", "binding (eV)"], "rows": [[0.4, 0.5, -3.3, "2 B + 4 P at 2.07–2.49 Å, with 1 μB, for 3 in the crystal", 1.51], [1.4, -2.2, 6.6, "4 P at 2.12–2.15 Å, with 1 μB, for 3 in the crystal", 1.41], [-0.2, 0.5, -3.9, "2 B + 4 P at 2.06–2.54 Å, with 1 μB, for 3 in the crystal", 1.39], [-0.6, 2.8, -6.2, "4 P + 2 B at 2.06–2.47 Å, with 1 μB, for 3 in the crystal", 0.39], [-8.2, 8.3, 0.0, "4 P at 2.12 Å", 0.0, "between the dislocations"]]}, "structures_in_r²SCAN": {"about": "Of the main states. Atoms are given in Å from the guest, with z along the line, and at the core y normal to {111}. The crystal's nearest neighbours are 1.96 Å apart. A Löwdin charge depends on its basis, and suits only a comparison of the two places.", "clean_core": {"period_ang": 6.42, "in_6.42_ang_of_line": {"rings_of_3_4_5_or_7_atoms": {"5": 3}, "atoms_without_their_four_usual_neighbours": {"B bonded to 1 B and 3 P": 2}}, "shortest_and_longest_bonds_ang": {"B–P": [1.9, 2.07], "B–B": [1.89, 1.89]}, "least_and_greatest_bond_angle_deg": [88, 128]}, "at_the_core": {"ang_from_the_core's_middle": 0.6, "side": "the extra half-plane's (compressed)", "clean_site's_Voronoi_volume_percent_over_the_crystal's": -3.3, "clean_site's_neighbours": {"B": 1, "P": 3}, "electron's_potential_energy_at_the_clean_site_over_the_far_atoms'_eV": 0.75, "nearest_atoms": "2 B + 4 P at 2.07–2.49 Å", "ang_off_its_site": 0.4, "host_atoms_that_moved_over_0.3_bonds": 0, "Lowdin_charge_e": 0.7, "moment_added_to_the_cell_muB": 1.0, "guest's_Hirshfeld_moment_muB": 0.43, "atoms": ["Ni 0.00 0.00 0.00", "B -0.37 0.12 2.04", "P 1.40 -0.76 -1.38", "P -1.96 -0.69 -0.41", "P -0.27 2.02 -0.81", "B 2.27 -0.03 0.35", "P 1.32 -0.71 1.99", "B -1.22 2.68 0.78", "P -0.30 2.00 2.33", "P 2.43 1.95 0.55", "B -3.00 -0.06 1.09", "B -1.77 -2.65 -0.25", "B 1.55 2.65 -1.00", "B 1.17 -2.70 -1.54", "B 1.14 -2.68 1.70", "P -1.98 -0.70 2.67", "B -2.79 -0.04 -2.15"]}, "in_the_perfect_crystal": {"nearest_atoms": "4 P at 2.09–2.12 Å", "ang_off_its_site": 0.13, "host_atoms_that_moved_over_0.3_bonds": 0, "Lowdin_charge_e": 0.67, "moment_added_to_the_cell_muB": 2.0, "guest's_Hirshfeld_moment_muB": 0.9, "charge_correction_eV": 0.1, "atoms": ["Ni 0.00 0.00 0.00", "P 0.95 -0.87 1.65", "P -0.08 2.09 -0.14", "P 0.91 -0.77 -1.75", "P -1.97 -0.77 -0.09", "B -0.04 -0.10 3.15", "B 1.81 2.58 -0.10", "B -0.99 2.59 1.51", "B 2.75 -0.10 1.54", "B -2.85 -0.09 1.52", "B 2.74 -0.09 -1.70", "B -0.04 -0.08 -3.30", "B -1.00 2.63 -1.74", "B -2.85 -0.08 -1.69", "B 0.91 -2.78 1.57", "B -1.92 -2.72 -0.08", "B 0.89 -2.72 -1.70"]}}, "run_times": ["r²SCAN relaxation of the host alone in the dipole's cell, with a search for lower electronic states, in our DFT code (576 atoms): 23 s on one H100.", "a search of a defect's sites and shapes, with the learned potential PET-OMat, 2 runs (576 atoms): 209 to 270 s each on 16 vCPUs (AMD EPYC 9755).", "r²SCAN relaxation of the defect in the dipole's cell, with a search for lower electronic states, in our DFT code, 14 runs (576 atoms): 31 to 49 s each on one H100.", "relaxations with a learned potential, and not DFT, 9 runs (576 atoms): 5 to 13 s each on one shared H100.", "r²SCAN relaxation of the host after the guest has left, in the dipole's cell, with a search for lower electronic states, in our DFT code, 3 runs (576 atoms): 19 s each on one H100.", "HSE06 single point of the defect in the dipole's cell, with a search for lower electronic states, in our DFT code, 4 runs (576 atoms): 49 to 84 s each on one H100.", "HSE06 single point of the host alone in the dipole's cell, with a search for lower electronic states, in our DFT code (576 atoms): 33 s on one H100.", "r²SCAN relaxation of carriers that the clean core traps, in the dipole's cell, with a search for lower electronic states, in our DFT code, 2 runs (576 atoms): 23 to 29 s each on one H100.", "dielectric-dependent r²SCAN hybrid single point of the defect in the dipole's cell, with a search for lower electronic states, in our DFT code (576 atoms): 58 s on one H100.", "dielectric-dependent r²SCAN hybrid single point of the host alone in the dipole's cell, with a search for lower electronic states, in our DFT code (576 atoms): 44 s on one H100.", "r²SCAN relaxation of the host alone in the perfect supercell, with a search for lower electronic states, in our DFT code (576 atoms): 20 s on one H100.", "r²SCAN relaxation of the defect in the perfect supercell, with a search for lower electronic states, in our DFT code, 7 runs (576 atoms): 33 to 41 s each on one H100.", "HSE06 single point of the defect in the perfect supercell, with a search for lower electronic states, in our DFT code, 5 runs (576 atoms): 41 to 83 s each on one H100.", "HSE06 single point of the host alone in the perfect supercell, with a search for lower electronic states, in our DFT code (576 atoms): 32 s on one H100.", "dielectric-dependent r²SCAN hybrid single point of the defect in the perfect supercell, with a search for lower electronic states, in our DFT code (576 atoms): 84 s on one H100.", "dielectric-dependent r²SCAN hybrid single point of the host alone in the perfect supercell, with a search for lower electronic states, in our DFT code (576 atoms): 41 s on one H100."]}